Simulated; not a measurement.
{"formula": "YPd3Au2", "space_group": "Cmmm", "property": "optical response and colour of a metal", "method": {"name": "r²SCAN", "program": "dft", "known_error": "In our tests on 21 metals, its reflectance near 633 nm missed the measured one by 4 percentage points in the median, but by 19 to 28 in copper, TiN and AuAl₂, and in an earlier test by 38 in VN."}, "notes": ["The spectrum is that of independent particles, without local fields or spin–orbit coupling. The free electrons' damping isn't calculated, but taken as 0.1 eV. The transitions between bands are smeared by 0.1 eV, and their lifetimes, which would smooth peaks and dips, are left out.", "A reflectance is a flat surface's at normal incidence, and the colour is that of its mirror reflection in daylight. They and ε are means over polarisations. The film is free-standing and has that mean ε, and the sunlight is AM1.5G. The sphere is far smaller than the wavelength, and a value for a range is a mean over photon energy. The dip is the lowest clear local minimum from 390 to 750 nm, and its place is only rough.", "r²SCAN puts the filled d bands of Au too high, so any transitions from them begin too low, in a true metal by some tenths of an eV.", "The lowest plasmon is taken as the first energy at which ε₁ rises through zero with an ε₂ under 2, or under 5 if that zero is sharp."], "structure": {"cell": {"a": 4.144, "b": 12.612, "c": 3.98}, "sites": [["Y", "2a", 0, 0, 0], ["Pd", "2c", 0.5, 0, 0.5], ["Pd", "4j", 0, 0.1704, 0.5], ["Au", "4i", 0, 0.3334, 0]], "relaxed_in": "r²SCAN", "starting_structure": "a calculated one from the Alexandria database"}, "values": {"unscreened_plasma_energy_of_free_electrons_eV": 4.8, "least_unscreened_plasma_energy_over_polarisations_eV": 3.59, "polarisation_of_plasmon_and_onset": "along c", "lowest_plasmon_eV": null, "interband_onset_eV": null, "reflectance_percent": {"450 nm": 49, "550 nm": 48, "633 nm": 48, "650 nm": 48}, "permittivity_at_633_nm": {"ε1": 2.9, "ε2": 17}, "dip_in_reflectance": {"wavelength_nm": 400, "reflectance_percent": 45}, "interband_ε2": {"0.5 eV": 27, "0.75 eV": 18, "1 eV": 23, "1.25 eV": 20, "1.5 eV": 20, "2 eV": 17, "3 eV": 13, "5 eV": 8.1}, "colour_CIELAB": {"L*": 75, "a*": 1, "b*": 0, "C*": 1}, "sunlight_absorbed_by_an_opaque_piece_percent": 46, "daylight_through_a_10_nm_film_percent": 27, "width_of_hyperbolic_range_eV": 0.0, "absorption_of_a_small_sphere_in_water_um2_per_um3": {"400 to 700 nm": 15, "700 to 1350 nm": 6.7}, "mean_interband_ε2_from_800_to_2500_nm": 21}, "ground_state": {"method": "r²SCAN", "program": "dft", "energy_above_hull_meV_per_atom": 0, "magnetic_order": "none"}, "notes_on_the_results": {"notes": ["The free electrons' plasma energy is 4.80 eV (4.9 along a, 3.6 along b and 5.7 along c). The plasmon is given for light polarised along c, where the crystal conducts best. That polarisation's ε₁ first rises through zero at 1.63 eV, but with an ε₂ of 16 that is too damped to count as a plasmon. That polarisation has no plasmon up to 24 eV.", "For light polarised along c, the ε₂ of the transitions between bands is already over 1 at 0.3 eV, the lowest energy that is looked at, so no onset is given.", "The absorption of a small sphere of it in water has no strong, clear peak between 0.5 and 5 eV, but rises to 61 μm² per μm³ by 5 eV. The sphere's plasmon needs ε₁ near −3.5 and a small ε₂.", "From 2.58 eV to 3.87 eV, ε₁ is negative for one polarisation and positive for another, and that is the widest of several such stretches. But to count as hyperbolic it has to be larger in size than ε₂ in both, and no such range is 0.05 eV wide. Within that stretch it comes nearest at 2.92 eV, where ε is 0.26 + 12i along a, 3.4 + 15i along b and −2.6 + 15i along c."]}, "run_times": {"this_property": ["r²SCAN single point with independent-particle optics (6 atoms, 576 k-points, 288-point k-mesh for the optics, 105 bands, k·p interpolation between the k-points): 72 s on 4 vCPUs (AMD EPYC)."]}}